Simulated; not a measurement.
{"formula": "Cs2PaO4", "space_group": "I4/mmm", "property": "orbital make-up of the electronic states", "method": {"name": "r²SCAN, with Löwdin's projections of the states", "program": "our DFT code", "known_error": "In our tests on 61 crystals, our DFT code and VASP agreed within 0.05 eV on a centre and 1 point on a share nine times in ten, but another choice of orbitals often changes a share by 10 to 60% of itself, and typically moves a centre by 0.1 eV, or by 0.3 for an early metal's d and 0.7 for a metal's p."}, "notes": ["Our DFT code projects the states on free atoms' orbitals, made orthogonal by Löwdin's method, and our own script averages over energy, so counts and shares are approximate.", "A shell's centre is the mean energy of the middle 80% of its filled states, over all its element's atoms, and its marks are the means around their 10% and 90% points. Its count includes its share of the bonds, so a formally empty shell has one too.", "What a shell has below the lowest energy that is counted, as in the 2s bands of N, O and F, is left out, so its count can be short.", "Energies are from the Fermi level, and states are counted down to −12 eV, or −17 for Cs 5p. A shell may have gaps between its marks, so its centre is a mean and needn't be a level. Weight in a distant band can pull a mark far out, and the centre too.", "In reality the 5f states of Pa are much changed by spin–orbit coupling and by correlation, which are left out, so their figures are only a rough guide.", "Densities of states are of both spins, and are converged to about 5%, except beside narrow peaks and in dips. Those at the Fermi level are averaged over about 0.1 eV, so beside a steep edge they take in its tail.", "The empty d shell of Cs isn't projected on, though those of Ca, Sr and Ba are. So the other atoms' figures take in part of that weight, and can read up to about a fifth higher than they would beside one of those three.", "The rest of the states lies in shells that aren't named, such as most elements' outer s, or in no orbital, as between the atoms. Most metals' empty p shells aren't projected on, so their neighbours' counts and shares take in part of that weight.", "The d shell of Pa is wide enough to take in part of the neighbours' states, so its weight in the filled states and at the Fermi level can be too high.", "These states are calculated without spin–orbit coupling, which would split Cs 5p.", "The remaining notes are on the crystal's structure and ground state.", "Few compounds of Pa have been made, so a missing competing phase is likelier than usual.", "Without a U, r²SCAN can turn an insulating oxide or halide with moments into a metal.", "r²SCAN can give a metal moments that are too large, or that the real one lacks, and can choose the wrong order."], "caution": "The crystal's structure or ground state is in some doubt; see the notes after the results.", "structure": {"cell": {"a": 4.481, "c": 14.897}, "sites": [["Cs", "4e", 0, 0, 0.3446], ["Pa", "2a", 0, 0, 0], ["O", "4c", 0, 0.5, 0], ["O", "4e", 0, 0, 0.1345]], "relaxed_in": "r²SCAN", "starting_structure": "a calculated one from the Alexandria database"}, "values": {"filled_shells": {"Cs 5p": {"electrons_per_atom": 5.9, "centre_eV": -7.11, "lower_mark_eV": -7.5, "upper_mark_eV": -6.3}, "Pa 6d": {"electrons_per_atom": 1.7, "centre_eV": -2.7, "lower_mark_eV": -5.5, "upper_mark_eV": -1.9}, "Pa 5f": {"electrons_per_atom": 1.6, "centre_eV": -1.57, "lower_mark_eV": -2.4, "upper_mark_eV": -0.6}, "O 2p": {"electrons_per_atom": 4.7, "centre_eV": -1.73, "lower_mark_eV": -3.1, "upper_mark_eV": -0.5}}, "states_at_the_fermi_level_per_eV_per_atom": 0.24, "mean_states_per_eV_per_atom_in_ranges_from_the_fermi_level": {"−1.5 to 0 eV": 0.81, "−0.3 to 0 eV": 0.34, "0 to 0.3 eV": 0.28, "0 to 1.5 eV": 0.095}, "shares_at_the_fermi_level_percent": {"O 2p": 76, "Pa 5f": 13, "Pa 6d": 1, "the rest": 11}, "states_at_the_fermi_level_per_eV_per_atom_of_its_element": {"Pa 6d": 0.009, "Pa 5f": 0.21, "O 2p": 0.32}}, "ground_state": {"method": "r²SCAN", "program": "our DFT code", "energy_above_hull_meV_per_atom": 24, "magnetic_order": "antiferromagnetic", "kind_of_order_is_decided_in_this_method": false}, "notes_on_the_results": {"notes": ["Within 1.5 eV of the Fermi level the density of states, per eV and atom and averaged over about 0.1 eV, is highest (1.08) at the lower end of that range. Within 1.5 eV of the Fermi level it is lowest (0.000) at the upper end of that range.", "The remaining notes are on the crystal's structure and ground state.", "The magnetic order is undecided, since the lowest states are too close to rank with confidence.", "Spin–orbit coupling takes the ground state's density of states at the Fermi level from 0.24 to 0.51 per eV per atom. So large a change may come from a sharp peak, and is then unreliable.", "The moments vanish in a run with spin–orbit coupling, so the magnetic order that is given may exist only without it."]}, "run_times": {"this_property": ["Our DFT code, r²SCAN single point with density of states (14 atoms, 192 k-points, 1,125-point k-mesh for the density of states, spin-polarised): 42 s on 16 vCPUs (Intel Xeon)."]}}